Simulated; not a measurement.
{"formula": "NbN", "space_group": "P6_3/mmc", "property": "phonon spectrum", "method": {"name": "harmonic phonons by finite displacements in r²SCAN", "program": "The DFT code for the forces and phonopy 4.13 for the interpolation, with our own scripts for the force constants and sums", "known_error": "In our tests on crystals that r²SCAN makes metals without moments, the entropy at 298 K was typically 2% from the measured one and at worst 13% too low (13 crystals), the highest optical frequency at Γ, without any longitudinal shift, typically 4% and at worst 14% (14), and the zone's boundary wasn't tested."}, "notes": ["The force constants are from frozen waves at 8 distinct wavevectors, on a superlattice that is at least 11 Å across.", "The electrons are smeared by 0.15 eV, which weakens any anomaly that comes from the Fermi surface.", "The sums over the modes are given whether or not the crystal survives to each temperature, and leave out anharmonicity, thermal expansion and the electrons' part.", "The k-points can move a metal's low modes far: in our tests a denser mesh raised one by half in one metal, and made a large imaginary one real in another.", "An instability that the Fermi surface causes between the calculated wavevectors could be missed, as could a weak one to a uniform strain.", "The Debye temperature is that of a Debye spectrum with the same mean frequency, and can lie far from the usual one, which rests on the sound waves.", "The dispersion's lines are in the reciprocal axes of the conventional cell, and run from Γ up to the wave that doubles the primitive cell. A point with * is interpolated, which is least sure for the lowest branches, and can make a real mode imaginary.", "The remaining notes are on the crystal's structure and ground state.", "A real form can lie above another if it is made at high pressure or temperature. DFT can also misrank two forms, as r²SCAN puts rutile above anatase, and hcp Co above bcc."], "structure": {"cell": {"a": 2.97, "c": 5.58}, "sites": [["Nb", "2c", "1/3", "2/3", 0.25], ["N", "2a", 0, 0, 0]], "relaxed_in": "r²SCAN", "starting_structure": "a measured one from the Crystallography Open Database"}, "values": {"has_imaginary_modes": false, "highest_frequency_cm-1": 664, "optical_frequencies_at_gamma_cm-1": [174, 174, 346, 442, 442, 481, 481, 618, 664], "frequencies_at_zone_boundary_cm-1": {"A": [132, 132, 132, 132, 243, 243, 462, 462, 462, 462, 654, 654], "M": [213, 234, 242, 250, 303, 340, 504, 508, 534, 559, 562, 607], "L": [229, 229, 239, 239, 326, 326, 506, 506, 554, 554, 577, 577]}, "dispersion_cm-1": {"(ζ, 0, 0)": {"ζ = 0": [0, 0, 0, 174, 174, 346, 442, 442, 481, 481, 618, 664], "ζ = 1/8*": [77, 82, 134, 189, 199, 330, 457, 482, 484, 501, 607, 650], "ζ = 1/4": [151, 155, 213, 241, 248, 299, 485, 493, 529, 543, 583, 625], "ζ = 3/8*": [202, 209, 230, 269, 288, 313, 501, 503, 537, 564, 565, 610], "ζ = 1/2": [213, 234, 242, 250, 303, 340, 504, 508, 534, 559, 562, 607]}, "(ζ, ζ, 0)": {"ζ = 0": [0, 0, 0, 174, 174, 346, 442, 442, 481, 481, 618, 664], "ζ = 1/6*": [174, 176, 228, 255, 264, 288, 503, 507, 532, 543, 571, 617], "ζ = 1/4": [223, 235, 255, 258, 280, 317, 520, 538, 539, 539, 545, 600], "ζ = 1/3*": [241, 241, 268, 274, 274, 317, 510, 540, 540, 544, 544, 595], "ζ = 1/2": [213, 234, 242, 250, 303, 340, 504, 508, 534, 559, 562, 607]}, "(0, 0, ζ)": {"ζ = 0": [0, 0, 0, 174, 174, 346, 442, 442, 481, 481, 618, 664], "ζ = 1/8*": [38, 38, 67, 172, 172, 339, 444, 444, 480, 480, 622, 664], "ζ = 1/4*": [74, 74, 132, 164, 164, 318, 448, 448, 476, 476, 632, 664], "ζ = 3/8*": [106, 106, 151, 151, 191, 285, 455, 455, 469, 469, 644, 661], "ζ = 1/2": [132, 132, 132, 132, 243, 243, 462, 462, 462, 462, 654, 654]}}, "density_of_states": {"bin_width_cm-1": 40, "percent_of_modes": [0, 0, 1, 2, 6, 16, 12, 11, 2, 0, 0, 2, 13, 20, 9, 5, 1]}, "mean_frequency_cm-1": 392, "mean_frequency_by_element_cm-1": {"Nb": 253, "N": 531}, "debye_temperature_of_the_mean_frequency_K": 752, "widest_gap_cm-1": 96, "branch_groups": [{"branches": 6, "range_cm-1": [0, 346], "kinetic_energy_percent": {"Nb": 96}}, {"branches": 6, "range_cm-1": [442, 664], "kinetic_energy_percent": {"N": 96}}], "zero_point_energy_meV_per_atom": 72.9, "vibrational_free_energy_meV_per_atom": {"50 K": 73, "100 K": 72, "200 K": 67, "298 K": 54, "600 K": -18, "1000 K": -169}, "vibrational_entropy_J_per_K_mol_atoms": {"50 K": 0.3, "100 K": 2.2, "200 K": 8.8, "298 K": 15.2, "600 K": 29.9, "1000 K": 42.0}, "isochoric_heat_capacity_J_per_K_mol_atoms": {"50 K": 1.0, "100 K": 5.5, "200 K": 13.7, "298 K": 18.4, "600 K": 23.0, "1000 K": 24.2}, "isochoric_specific_heat_at_298_K_J_per_g_K": 0.343, "mean_on_site_force_constant_N_per_m": {"Nb": 382, "N": 238}, "rms_displacement_along_one_axis_at_298_K_Å": {"Nb": 0.042, "N": 0.057}, "rms_displacement_along_one_axis_at_0_K_Å": {"Nb": 0.028, "N": 0.049}, "rms_displacement_by_axis_at_298_K_Å": {"Nb": {"c": 0.042, "perpendicular to c": 0.043}, "N": {"c": 0.054, "perpendicular to c": 0.058}}}, "measured": ["Measured on NbN (hexagonal epsilon-NbN, P63/mmc): Debye temperature 738 K (ceramic, 300 K, from elastic constants, ultrasonic interferometry).", "Measured on NbN (phase not stated): Debye temperature 309 K.", "Measured on NbN (phase not stated): heat capacity 10.41 cal/(mol K) (293 K).", "Measured on NbN (phase not stated): heat capacity 38.99 J/(mol K) (298.15 K).", "Measured on NbN (phase not stated): heat capacity 10.3 cal/(mol K), or 21.55 J/(K·mol of atoms) (298 K).", "Measured on NbN (phase not stated): standard entropy 34.52 J/(mol K) (298 K).", "Measured on NbN (phase not stated): standard entropy 17.26 J/(K·mol of atoms) (298 K).", "Measured on NbN (phase not stated): standard entropy 8.25 cal/(mol K), or 17.3 J/(K·mol of atoms) (298 K)."], "ground_state": {"method": "r²SCAN", "program": "dft", "energy_above_hull_meV_per_atom": 27, "magnetic_order": "none"}, "notes_on_the_results": {"notes": ["The zone's boundary is listed only where a wave doubles the cell. The softest mode there has 93% of its kinetic energy on Nb, and moves the atoms mostly perpendicular to c. Nb moves furthest.", "The remaining notes are on the crystal's structure and ground state.", "The crystal lies 27 meV per atom above another structure of this formula, one built by analogy with a form of TaN, in space group P-62m."]}, "run_times": {"this_property": ["r²SCAN single point (4 atoms, 4,800 k-points): 10 s on 4 vCPUs (AMD EPYC).", "r²SCAN single point, 18 runs: from 17 s (4 atoms, 4,800 k-points) to 81 s (8 atoms, 2,400 k-points) on 16 vCPUs, summing to 15 min.", "phonopy, phonon spectrum and thermal properties from given force constants (4 atoms): 2 s on 4 vCPUs (AMD EPYC).", "phonopy, phonon density of states from given force constants (4 atoms): 2 s on 4 vCPUs (AMD EPYC).", "phonopy, phonon dispersion from given force constants (4 atoms): 2 s on 4 vCPUs (AMD EPYC).", "Together these used 3.9 vCPU-hours."]}}